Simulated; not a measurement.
{"formula": "CaZn", "space_group": "Pnma", "property": "plasma frequency and Fermi velocity", "method": {"name": "r²SCAN", "program": "The DFT code and BoltzTraP2 26.3.1", "known_error": "In our tests on 28 metals, its plasma frequencies missed the measured ones by 13% in the median and were mostly too high, most of all in the magnets Fe and FeSn, at 1.7 and 2.6 times the measured."}, "notes": ["BoltzTraP2 interpolated the bands from 1122 irreducible k-points. The sums over the Fermi surface are at 300 K, without spin–orbit coupling. The plasma frequency is Drude's, unscreened. All electrons are taken to have one mean free path λ, which isn't calculated. Correlations that make electrons heavier are left out."], "caution": "The crystal's structure or ground state is in some doubt; see the notes after the results.", "values": {"plasma_frequency_eV": 4.55, "rms_fermi_velocity_1e5_m_per_s": 5.69, "resistivity_times_mean_free_path_1e-16_ohm_m2": 14.1, "lowest_plasma_frequency_eV": 3.42, "highest_plasma_frequency_eV": 5.72, "resistivity_times_mean_free_path_along_best_axis_1e-16_ohm_m2": 9.35, "resistivity_times_mean_free_path_along_worst_axis_1e-16_ohm_m2": 23.1}, "structure": {"cell": {"a": 7.982, "b": 4.447, "c": 5.92}, "sites": [["Ca", "4c", 0.1785, 0.25, 0.118], ["Zn", "4c", 0.0282, 0.25, 0.6026]], "relaxed_in": "r²SCAN", "starting_structure": "a calculated one from the Open Quantum Materials Database"}, "ground_state": {"method": "r²SCAN", "program": "dft", "energy_above_hull_meV_per_atom": 0, "magnetic_order": "none"}, "notes_on_the_results": {"notes": ["The plasma frequency is 5.72 eV along b, 4.20 along a and 3.42 along c, with a root mean square of 4.55. On their own k-mesh, these sums have 0.64 states per eV and atom at the Fermi level.", "The resistivity times λ is 9.35 × 10⁻¹⁶ Ω m² along b, 16.1 along a and 23.1 along c, with a harmonic mean of 14.1.", "The remaining notes are on the crystal's structure and ground state.", "The crystal's relaxation moved far from the starting structure."]}, "run_times": {"this_property": ["r²SCAN single point with band energies (8 atoms, 210 k-points, bands at 75 k-points): 31 s on 4 vCPUs (Intel Xeon).", "r²SCAN single point with band energies, 6 runs (8 atoms, 210 k-points): from 6 s to 17 s (both of those: bands at 320 k-points) on 16 vCPUs, summing to 63 s.", "BoltzTraP2, band interpolation and Boltzmann transport, 4 runs (8 atoms, 8 bands): from 6 s (180 irreducible k-points) to 16 s (1,122 irreducible k-points) on 4 vCPUs, summing to 36 s.", "Together these used 21 vCPU-minutes."]}}